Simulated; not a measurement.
{"formula": "Nb3Fe2", "space_group": "P4/mmm", "property": "electric field gradients and quadrupole couplings", "method": {"name": "r²SCAN", "program": "dft", "known_error": "In our tests on 74 crystals, none a known magnet or with a U, 83 quadrupole couplings lay typically 10% from the measured ones, but small ones can be far off, and in four salts with nearly degenerate d orbitals Fe's Mössbauer splittings were mostly 1.6 to 3 times too large."}, "notes": ["The gradients are for atoms at rest. Vzz is the tensor's principal value of largest size. A coupling is the size of eQVzz/h, for the isotope's tabulated quadrupole moment Q (Stone, IAEA, INDC(NDS)-0833, 2021). A site's number counts its element's sites in the structure's order.", "The gradients are those of the magnetic state, whose order, uneven filling of the orbitals or slight distortion can give a site a gradient or an asymmetry that the structure's symmetry forbids. Where it makes a site's atoms differ, the largest is given. An NQR line leaves out the hyperfine field of that order, which would split it.", "The remaining notes are on the crystal's structure and ground state.", "r²SCAN puts the magnetic metals Cr, Fe and Co too low in energy beside many of their compounds, so one that has been made can seem unstable, most of all where that element is among its competing phases.", "r²SCAN can give a metal moments that are too large, or that the real one lacks, and can choose the wrong order."], "caution": "Some of these results are doubtful; see the notes after them.", "values": {"sites": {"Nb1": {"Vzz_1e21_V_per_m2": -0.17, "asymmetry": 0.0, "Vzz_axis": "along c", "isotope": "93Nb", "quadrupole_coupling_size_MHz": 1.34, "highest_NQR_line_MHz": 0.223}, "Nb2": {"Vzz_1e21_V_per_m2": 4.7, "asymmetry": 0.0, "Vzz_axis": "along c", "isotope": "93Nb", "quadrupole_coupling_size_MHz": 36.4, "highest_NQR_line_MHz": 6.06}, "Nb3": {"Vzz_1e21_V_per_m2": 0.13, "asymmetry": 0.0, "Vzz_axis": "along c", "isotope": "93Nb", "quadrupole_coupling_size_MHz": 1.03, "highest_NQR_line_MHz": 0.172}, "Nb4": {"Vzz_1e21_V_per_m2": 2.88, "asymmetry": 0.0, "Vzz_axis": "along c", "isotope": "93Nb", "quadrupole_coupling_size_MHz": 22.3, "highest_NQR_line_MHz": 3.71}, "Fe1": {"Vzz_1e21_V_per_m2": -0.66, "asymmetry": 0.0}, "Fe2": {"Vzz_1e21_V_per_m2": -1.98, "asymmetry": 0.0}}}, "structure": {"cell": {"a": 3.136, "c": 15.669}, "sites": [["Nb", "1a", 0, 0, 0], ["Nb", "1d", 0.5, 0.5, 0.5], ["Nb", "2g", 0, 0, 0.193], ["Nb", "2g", 0, 0, 0.3889], ["Fe", "2h", 0.5, 0.5, 0.0972], ["Fe", "2h", 0.5, 0.5, 0.2927]], "relaxed_in": "r²SCAN", "starting_structure": "a guess, made by putting other elements into a known structure and scaling its cell"}, "ground_state": {"method": "r²SCAN", "program": "dft", "energy_above_hull_meV_per_atom": 94, "magnetic_order": "ferromagnetic", "kind_of_order_is_decided_in_this_method": false}, "notes_on_the_results": {"notes": ["At Nb1, a coarser mesh of k-points changes the gradient by 10%.", "By Löwdin's projections, Nb1's d orbitals hold 4.40 electrons, and dxy + dx²−y² − (dxz + dyz)/2 − dz² is −0.03, with z along the axis of Vzz; Nb2's d orbitals hold 4.41 electrons, and dxy + dx²−y² − (dxz + dyz)/2 − dz² is +0.01, with z along the axis of Vzz; Nb4's d orbitals hold 4.39 electrons, and dxy + dx²−y² − (dxz + dyz)/2 − dz² is +0.04, with z along the axis of Vzz. These counts move charge from anions to cations, so they compare only between sites with like neighbours, and to about 0.03 electron. A positive imbalance makes Vzz more positive, but uneven p orbitals, which aren't counted, often outweigh it.", "At Fe1 and Fe2, a coarser mesh of k-points may change the gradient by up to a quarter, or by 0.04 × 10²¹ V/m² where it is small.", "The remaining notes are on the crystal's structure and ground state.", "Another structure of this formula, one built by analogy with a form of Nb₃Os₂, in space group Cmm2, lies 54 meV per atom below the crystal.", "The magnetic order is undecided, since the lowest states are too close to rank with confidence."]}, "run_times": {"this_property": ["r²SCAN single point with electric field gradients, 2 runs (10 atoms, spin-polarised): 35 s (1,176 k-points) and 87 s (2,646 k-points) on 16 vCPUs (AMD EPYC).", "r²SCAN single point (10 atoms, 576 k-points, spin-polarised): 1.8 min on 4 vCPUs (AMD EPYC).", "Together these used 40 vCPU-minutes."]}}